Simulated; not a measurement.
{"formula": "TcSCl3", "space_group": "P-1", "property": "orbital make-up of the electronic states", "method": {"name": "r²SCAN+rVV10, with Löwdin's projections of the states", "program": "our DFT code", "known_error": "In our tests on 61 crystals, our DFT code and VASP agreed within 0.05 eV on a centre and 1 point on a share nine times in ten, but another choice of orbitals often changes a share by 10 to 60% of itself, and typically moves a centre by 0.1 eV, or by 0.3 for an early metal's d and 0.7 for a metal's p."}, "notes": ["Our DFT code projects the states on free atoms' orbitals, made orthogonal by Löwdin's method, and our own script averages over energy, so counts and shares are approximate.", "A shell's centre is the mean energy of the middle 80% of its filled states, over all its element's atoms, and its marks are the means around their 10% and 90% points. Its count includes its share of the bonds, so a formally empty shell has one too.", "Energies are from the valence-band top, and states are counted down to −12 eV, or −17 for S 3p and Cl 3p. A shell may have gaps between its marks, so its centre is a mean and needn't be a level. Weight in a distant band can pull a mark far out, and the centre too.", "The shares of the highest filled and the lowest empty state are means over any states that are degenerate with them. Those within 0.3 eV can differ, since a flatter band nearby can outweigh that state.", "The rest of the states lies in shells that aren't named, such as most elements' outer s, or in no orbital, as between the atoms. Most metals' empty p shells aren't projected on, so their neighbours' counts and shares take in part of that weight.", "The remaining notes are on the crystal's structure and ground state.", "Without a U, the gap in r²SCAN+rVV10 of a compound with moments on an open d shell can be several times too narrow.", "r²SCAN+rVV10 can choose the wrong magnetic order, or give one to a crystal that really has none."], "values": {"filled_shells": {"Tc 4d": {"electrons_per_atom": 5.4, "centre_eV": -3.23, "lower_mark_eV": -5.6, "upper_mark_eV": -0.6}, "S 3p": {"electrons_per_atom": 4.1, "centre_eV": -3.55, "lower_mark_eV": null, "upper_mark_eV": -0.7}, "Cl 3p": {"electrons_per_atom": 5.3, "centre_eV": -3.46, "lower_mark_eV": -5.4, "upper_mark_eV": -1.5}}, "shares_within_0.3_eV_of_the_valence_band_top_percent": {"Tc 4d": 45, "S 3p": 38, "Cl 3p": 15, "the rest": 2}, "shares_within_0.3_eV_of_the_conduction_band_bottom_percent": {"Tc 4d": 69, "Cl 3p": 15, "S 3p": 13, "the rest": 3}, "shares_of_the_highest_filled_state_percent": {"Tc 4d": 44, "S 3p": 37, "Cl 3p": 17, "the rest": 2}, "shares_of_the_lowest_empty_state_percent": {"Tc 4d": 65, "S 3p": 18, "Cl 3p": 13, "the rest": 4}}, "structure": {"cell": {"a": 6.748, "b": 6.944, "c": 11.811, "alpha": 74.6, "beta": 74.32, "gamma": 72.17}, "sites": [["Tc", "2i", 0.0229, 0.0378, 0.1419], ["Tc", "2i", 0.375, 0.8293, 0.6255], ["S", "2i", 0.1006, 0.2775, 0.21], ["S", "2i", 0.1448, 0.6286, 0.6598], ["Cl", "2i", 0.0808, 0.2136, 0.9374], ["Cl", "2i", 0.0842, 0.1374, 0.6566], ["Cl", "2i", 0.3385, 0.4414, 0.4014], ["Cl", "2i", 0.3556, 0.7747, 0.8369], ["Cl", "2i", 0.3613, 0.8418, 0.1238], ["Cl", "2i", 0.3839, 0.9339, 0.4152]], "relaxed_in": "r²SCAN+rVV10", "starting_structure": "a calculated one from the Alexandria database"}, "ground_state": {"method": "r²SCAN+rVV10", "program": "our DFT code", "energy_above_hull_meV_per_atom": 64, "magnetic_order": "antiferromagnetic"}, "notes_on_the_results": {"notes": ["Part of S 3p lies far down, among the s bands, which pull its lower mark down to −7.3 eV, so that isn't given as a value.", "The remaining notes are on the crystal's structure and ground state.", "The crystal's relaxation began in space group C2/c with 20 atoms in the primitive cell, and didn't keep that symmetry."]}, "run_times": {"this_property": ["Our DFT code, r²SCAN+rVV10 single point with density of states (40 atoms, 36 k-points, 200-point k-mesh for the density of states, spin-polarised): 7.7 min on 16 vCPUs (Intel Xeon)."]}}